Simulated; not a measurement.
{"material": "amorphous Si₀.₉Al₀.₁O₁.₉₅ on InAs", "family": "amorphous insulators on silicon, germanium and other cubic channels", "design": {"channel": "InAs", "host": "Si", "guest": "Al", "share": 0.1, "nitrogen": 0}, "what": "one periodic stack of amorphous Si₀.₉Al₀.₁O₁.₉₅ and InAs(001), with two interfaces", "formula": "Al6In48As40O127Si53", "method": "A stack is periodic, with two abrupt interfaces on InAs(001), and has no native oxide, interlayer, hydrogen or fixed charge. Both of the channel's faces end in In. The insulator has just enough extra anions to take the electrons of the faces' cut bonds. The insulator was melted and quenched between the faces by the learned potential PET-MAD, with every mass set to 25 u, under restraints that keep the channel whole, its back bonds free of anions, the anions apart and the film unpolarised. Then r²SCAN relaxed it for up to about eight steps at one k-point, with the channel's inner planes held, and lined up the two sides by the potentials at their atoms. The insulator's edges are medians over 6 cells of the glass alone, which PET-MAD quenched and r²SCAN relaxed. They are from PBE0 with 1/ε∞ of exact exchange, in one snapshot of PET-MAD's zero-point and 300 K vibrations. The channel's edges are HSE06's at r²SCAN's lattice, with the valence edge raised as spin–orbit coupling raises r²SCAN's. The code is our DFT code, but for the channel's lattice and spin–orbit shift and the glass's ε∞, which are VASP's.", "check_against_measurements": {"summary": "This method failed its check, against internal photoemission from one group on 12 channels and photoemission from seven groups on silicon. Between channels, a change in the insulator's conduction edge over the channel's valence edge was 0.68 eV off (root mean square), where 0.5 was allowed and predicting no change gives 0.70. A change of insulator was 0.69 eV off for electrons, against 0.64, and 0.87 for holes, against 0.92. Without silica, both were about twice as far off as predicting no change. Against internal photoemission, the conduction edges of insulators other than silica lay 0.5 eV too low on silicon, on average, and 0.5 eV too high on germanium. Barriers for holes were 0.7 eV too high on average, and Al₂O₃'s and HfO₂'s on silicon 0.9 to 2.3 eV too high. Nine of the alloy channels weren't compared, SiGe among them. The channel's gap, which the barrier for electrons subtracts, is unchecked, as are the density, the permittivity and the bonds.", "properties": {}}, "caveats": ["The potential feels no long-range field, and it sets where the ions near the interface end up, and so the interface's dipole. Melting eight pairs again in r²SCAN moved their mean barriers by up to 0.7 eV, and the standard errors leave that out.", "A stack has a gap if r²SCAN gives it over 0.3 eV at its one k-point. The others are averaged in, and the mean is unsound if they are the majority.", "By our own rule, a cell is partly crystallised if its cations' strongest Bragg peak is over half a perfect crystal's. Glassy ones have 0.15 to 0.4 of it, and some lie between.", "The hybrid's gaps of these glasses can miss those of real films by about 2 eV either way. Silica's is 9.9 eV against a measured 8.9 (Afanas'ev and Stesmans, 2000)."], "this_stack": {"electron_barrier_ev": 5.193, "hole_barrier_ev": 3.885, "r2scan_gap_at_one_k_point_ev": 1.235}, "mean_of_all_stacks": {"electron_barrier_ev": 5.261, "hole_barrier_ev": 3.821, "percent_with_a_gap": 100.0}, "partly_crystallised": false, "strongest_bragg_peak_of_the_cations": 0.152, "mean_atom_of_the_channel_faces": {"bonds_to_insulator_anions": 2.438, "bonds_to_insulator_cations": 0.188, "bonds_along_the_face": 0.0, "share_with_under_four_bonds": 0.125}, "largest_force_left_ev_angstrom": 0.034, "quench_ps": 13.8, "structure_from_learned_potential": {"lattice_angstrom": [[12.219, 0.0, 0.0], [0.0, 12.219, 0.0], [0.0, 0.0, 35.304]], "sites_fractional": [["In", 0.0567, 0.0642, 0.5028], ["In", 0.233, 0.2531, 0.446], ["In", 0.9917, 0.5093, 0.4255], ["In", 0.205, 0.7388, 0.4207], ["In", 0.4416, 0.9533, 0.4254], ["In", 0.7823, 0.27, 0.4185], ["In", 0.4725, 0.4875, 0.4219], ["In", 0.7333, 0.7553, 0.4214], ["As", 0.1234, 0.3698, 0.3925], ["As", 0.3494, 0.1248, 0.3945], ["As", 0.0875, 0.8912, 0.3914], ["As", 0.3579, 0.6261, 0.3851], ["As", 0.6141, 0.3656, 0.3865], ["As", 0.8943, 0.1038, 0.3971], ["As", 0.608, 0.8828, 0.3829], ["As", 0.8667, 0.6268, 0.3829], ["In", 0.9946, 0.2412, 0.3482], ["In", 0.2338, 0.988, 0.3476], ["In", 0.0012, 0.753, 0.3446], ["In", 0.2391, 0.4896, 0.3445], ["In", 0.4864, 0.2332, 0.3465], ["In", 0.7563, 0.0092, 0.3474], ["In", 0.4963, 0.746, 0.3431], ["In", 0.7438, 0.4944, 0.3443], ["As", 0.125, 0.125, 0.3028], ["As", 0.375, 0.375, 0.3028], ["As", 0.125, 0.625, 0.3028], ["As", 0.375, 0.875, 0.3028], ["As", 0.625, 0.125, 0.3028], ["As", 0.875, 0.375, 0.3028], ["As", 0.625, 0.625, 0.3028], ["As", 0.875, 0.875, 0.3028], ["In", 0.0, 0.0, 0.2596], ["In", 0.25, 0.25, 0.2596], ["In", 0.0, 0.5, 0.2596], ["In", 0.25, 0.75, 0.2596], ["In", 0.5, 0.0, 0.2596], ["In", 0.75, 0.25, 0.2596], ["In", 0.5, 0.5, 0.2596], ["In", 0.75, 0.75, 0.2596], ["As", 0.125, 0.375, 0.2163], ["As", 0.375, 0.125, 0.2163], ["As", 0.125, 0.875, 0.2163], ["As", 0.375, 0.625, 0.2163], ["As", 0.625, 0.375, 0.2163], ["As", 0.875, 0.125, 0.2163], ["As", 0.625, 0.875, 0.2163], ["As", 0.875, 0.625, 0.2163], ["In", 0.0, 0.25, 0.1731], ["In", 0.25, 0.0, 0.1731], ["In", 0.0, 0.75, 0.1731], ["In", 0.25, 0.5, 0.1731], ["In", 0.5, 0.25, 0.1731], ["In", 0.75, 0.0, 0.1731], ["In", 0.5, 0.75, 0.1731], ["In", 0.75, 0.5, 0.1731], ["As", 0.125, 0.125, 0.1298], ["As", 0.375, 0.375, 0.1298], ["As", 0.125, 0.625, 0.1298], ["As", 0.375, 0.875, 0.1298], ["As", 0.625, 0.125, 0.1298], ["As", 0.875, 0.375, 0.1298], ["As", 0.625, 0.625, 0.1298], ["As", 0.875, 0.875, 0.1298], ["In", 0.9983, 0.0053, 0.0864], ["In", 0.2441, 0.2575, 0.0861], ["In", 0.9997, 0.4966, 0.0852], ["In", 0.2505, 0.7519, 0.0906], ["In", 0.5015, 0.0033, 0.0841], ["In", 0.75, 0.2505, 0.0888], ["In", 0.4969, 0.5037, 0.0905], ["In", 0.753, 0.7513, 0.0882], ["As", 0.1117, 0.3639, 0.0382], ["As", 0.3851, 0.1499, 0.0406], ["As", 0.1371, 0.8806, 0.0483], ["As", 0.3903, 0.6431, 0.0507], ["As", 0.6252, 0.3832, 0.0496], ["As", 0.8895, 0.154, 0.046], ["As", 0.6523, 0.8905, 0.0434], ["As", 0.8786, 0.6347, 0.0433], ["In", 0.9607, 0.2476, 0.9803], ["In", 0.233, 0.0356, 0.009], ["In", 0.0136, 0.7632, 0.0048], ["In", 0.241, 0.5211, 0.0226], ["In", 0.5225, 0.279, 0.9971], ["In", 0.7904, 0.0204, 0.0008], ["In", 0.5249, 0.7617, 0.0058], ["In", 0.7312, 0.5169, 0.0073], ["O", 0.3647, 0.6051, 0.949], ["Si", 0.3073, 0.8908, 0.8405], ["Si", 0.7108, 0.9401, 0.7222], ["O", 0.9981, 0.0446, 0.5652], ["O", 0.7788, 0.4226, 0.6866], ["O", 0.371, 0.3293, 0.8265], ["O", 0.586, 0.6851, 0.5092], ["Si", 0.757, 0.2361, 0.5469], ["O", 0.9556, 0.0051, 0.8308], ["Si", 0.8153, 0.4204, 0.4932], ["Si", 0.2651, 0.8645, 0.4949], ["O", 0.7539, 0.5565, 0.9445], ["O", 0.1001, 0.7795, 0.7205], ["O", 0.9471, 0.237, 0.8582], ["O", 0.3233, 0.5325, 0.6249], ["Si", 0.2418, 0.6639, 0.9477], ["Si", 0.2502, 0.5459, 0.6613], ["Si", 0.5394, 0.5213, 0.7614], ["O", 0.7607, 0.8064, 0.507], ["O", 0.2766, 0.986, 0.8116], ["O", 0.0317, 0.4387, 0.8761], ["O", 0.5247, 0.4535, 0.8009], ["O", 0.2575, 0.3442, 0.5814], ["O", 0.7645, 0.0521, 0.7392], ["O", 0.0132, 0.74, 0.9495], ["O", 0.0865, 0.9518, 0.9324], ["O", 0.1851, 0.0721, 0.6107], ["O", 0.3722, 0.8791, 0.5214], ["Si", 0.892, 0.5774, 0.781], ["O", 0.6127, 0.8348, 0.633], ["O", 0.9772, 0.0661, 0.7182], ["O", 0.7535, 0.9379, 0.6776], ["Si", 0.1687, 0.7129, 0.8129], ["Si", 0.2534, 0.326, 0.8044], ["O", 0.7319, 0.5222, 0.4981], ["Si", 0.8797, 0.8367, 0.4901], ["O", 0.4534, 0.2032, 0.5741], ["Si", 0.4289, 0.4089, 0.4994], ["Si", 0.9484, 0.3156, 0.5979], ["O", 0.755, 0.3078, 0.5067], ["O", 0.1197, 0.2303, 0.7239], ["O", 0.5253, 0.1458, 0.7057], ["O", 0.2767, 0.7656, 0.8319], ["O", 0.3685, 0.1011, 0.7564], ["Si", 0.6364, 0.1653, 0.8592], ["O", 0.8961, 0.1742, 0.7791], ["O", 0.9669, 0.5323, 0.9433], ["Si", 0.6238, 0.9308, 0.6623], ["O", 0.4647, 0.0731, 0.5172], ["Si", 0.6236, 0.1069, 0.9433], ["O", 0.2903, 0.9994, 0.9486], ["O", 0.4633, 0.9237, 0.9099], ["Si", 0.0318, 0.5259, 0.6838], ["O", 0.2669, 0.3935, 0.7649], ["O", 0.6574, 0.7619, 0.9382], ["Si", 0.4981, 0.327, 0.812], ["O", 0.0167, 0.4209, 0.5816], ["O", 0.5409, 0.0698, 0.8562], ["Si", 0.0413, 0.4599, 0.5379], ["Al", 0.89, 0.1373, 0.8273], ["Al", 0.6922, 0.7063, 0.7595], ["O", 0.8591, 0.2329, 0.7063], ["O", 0.37, 0.1056, 0.6532], ["O", 0.7724, 0.1087, 0.5407], ["O", 0.746, 0.6665, 0.8801], ["O", 0.6581, 0.2712, 0.5748], ["O", 0.8068, 0.9098, 0.5863], ["O", 0.6607, 0.1677, 0.9816], ["Si", 0.8558, 0.7467, 0.8748], ["O", 0.6852, 0.9817, 0.9434], ["O", 0.9395, 0.9203, 0.9898], ["O", 0.8309, 0.8449, 0.9065], ["O", 0.1209, 0.5365, 0.6501], ["O", 0.8389, 0.3941, 0.9792], ["O", 0.5337, 0.9261, 0.4709], ["O", 0.7441, 0.6336, 0.7112], ["O", 0.0949, 0.626, 0.4568], ["O", 0.5121, 0.2507, 0.7743], ["O", 0.1356, 0.6018, 0.835], ["Si", 0.026, 0.6359, 0.923], ["O", 0.1575, 0.6099, 0.9174], ["O", 0.9754, 0.7514, 0.5043], ["Si", 0.9783, 0.7867, 0.7399], ["O", 0.9592, 0.5072, 0.8117], ["O", 0.2551, 0.434, 0.6922], ["O", 0.9004, 0.0915, 0.9544], ["O", 0.8666, 0.8328, 0.4451], ["O", 0.1584, 0.039, 0.7563], ["O", 0.5631, 0.649, 0.7651], ["O", 0.8718, 0.2798, 0.5641], ["Si", 0.54, 0.2853, 0.5961], ["Si", 0.9633, 0.3287, 0.8896], ["O", 0.6427, 0.4624, 0.7406], ["Si", 0.4988, 0.1348, 0.6604], ["O", 0.1876, 0.6491, 0.9897], ["O", 0.3706, 0.4666, 0.5343], ["O", 0.6415, 0.8895, 0.8761], ["O", 0.1317, 0.1856, 0.5497], ["O", 0.8743, 0.8041, 0.8348], ["Si", 0.0844, 0.1222, 0.5871], ["Si", 0.8757, 0.3361, 0.6799], ["O", 0.0839, 0.5845, 0.5327], ["O", 0.8015, 0.7209, 0.6398], ["O", 0.1968, 0.7511, 0.5042], ["O", 0.7234, 0.8408, 0.7522], ["Si", 0.7047, 0.8722, 0.9158], ["O", 0.7758, 0.6315, 0.7906], ["O", 0.0086, 0.3903, 0.6867], ["O", 0.3059, 0.2317, 0.5169], ["O", 0.3121, 0.8471, 0.4511], ["O", 0.4735, 0.4141, 0.9625], ["O", 0.2461, 0.9272, 0.8799], ["O", 0.2114, 0.6769, 0.7703], ["Al", 0.3603, 0.4456, 0.5851], ["O", 0.439, 0.893, 0.9846], ["O", 0.562, 0.6014, 0.9866], ["Si", 0.1721, 0.6693, 0.7268], ["O", 0.1352, 0.3791, 0.5203], ["O", 0.4323, 0.4991, 0.734], ["O", 0.5742, 0.0405, 0.6432], ["O", 0.8547, 0.4026, 0.4491], ["O", 0.0927, 0.187, 0.4669], ["Si", 0.5227, 0.9453, 0.869], ["O", 0.1743, 0.0571, 0.6832], ["O", 0.5796, 0.885, 0.5404], ["Si", 0.4889, 0.9405, 0.5132], ["Si", 0.8558, 0.4624, 0.9398], ["Al", 0.7335, 0.8042, 0.6077], ["O", 0.3826, 0.2873, 0.7167], ["O", 0.4977, 0.2955, 0.5084], ["O", 0.0866, 0.0943, 0.9871], ["Si", 0.7555, 0.4989, 0.7221], ["Si", 0.0705, 0.4857, 0.8357], ["O", 0.895, 0.7839, 0.705], ["O", 0.9222, 0.5875, 0.6755], ["O", 0.9695, 0.6764, 0.766], ["Si", 0.6555, 0.7758, 0.5337], ["O", 0.491, 0.0896, 0.9513], ["Si", 0.6235, 0.5855, 0.4832], ["O", 0.249, 0.7946, 0.9385], ["O", 0.865, 0.4882, 0.7475], ["O", 0.2107, 0.2502, 0.6523], ["Si", 0.2585, 0.0822, 0.7814], ["Si", 0.8378, 0.6901, 0.68], ["O", 0.4931, 0.4062, 0.595], ["Si", 0.873, 0.13, 0.7375], ["Al", 0.8574, 0.9999, 0.5551], ["Si", 0.9664, 0.8845, 0.8142], ["O", 0.6337, 0.6216, 0.4395], ["O", 0.4403, 0.8857, 0.841], ["O", 0.5391, 0.2459, 0.6398], ["O", 0.5785, 0.2776, 0.8441], ["O", 0.7495, 0.1329, 0.8412], ["O", 0.5588, 0.5768, 0.9149], ["O", 0.2621, 0.6467, 0.6924], ["O", 0.8739, 0.3347, 0.6346], ["O", 0.2253, 0.1976, 0.801], ["O", 0.9125, 0.9575, 0.5078], ["Si", 0.2392, 0.122, 0.6499], ["O", 0.9522, 0.8864, 0.7681], ["O", 0.8441, 0.3888, 0.9026], ["Si", 0.2102, 0.9134, 0.923], ["O", 0.5814, 0.9286, 0.7074], ["O", 0.9605, 0.6706, 0.8846], ["O", 0.0931, 0.5605, 0.7224], ["O", 0.1534, 0.39, 0.8228], ["Si", 0.1051, 0.0985, 0.7197], ["O", 0.9278, 0.4528, 0.5144], ["O", 0.0181, 0.2919, 0.9295], ["Si", 0.3416, 0.4065, 0.7281], ["Si", 0.0046, 0.0112, 0.9634], ["Si", 0.4503, 0.1919, 0.7391], ["Si", 0.4856, 0.5425, 0.9529], ["Si", 0.4333, 0.1946, 0.5294], ["Si", 0.2115, 0.2917, 0.5436], ["Si", 0.676, 0.639, 0.918], ["Al", 0.1486, 0.3183, 0.6879], ["O", 0.0812, 0.8127, 0.8186], ["O", 0.6484, 0.1755, 0.9061], ["O", 0.5224, 0.4944, 0.4813], ["O", 0.0241, 0.215, 0.6121], ["O", 0.6931, 0.7183, 0.5712], ["O", 0.1865, 0.9663, 0.4986], ["Si", 0.0853, 0.6793, 0.5], ["O", 0.3581, 0.3886, 0.4598], ["Si", 0.425, 0.9728, 0.9496]]}, "structure_after_r2scan": {"lattice_angstrom": [[12.219, 0.0, 0.0], [0.0, 12.219, 0.0], [0.0, 0.0, 35.304]], "sites_fractional": [["In", 0.0612, 0.0581, 0.5022], ["In", 0.2356, 0.253, 0.4464], ["In", 0.9911, 0.5049, 0.4246], ["In", 0.2073, 0.7373, 0.4217], ["In", 0.4455, 0.954, 0.4248], ["In", 0.7752, 0.2653, 0.4189], ["In", 0.4781, 0.4881, 0.4219], ["In", 0.7338, 0.7537, 0.4232], ["As", 0.1247, 0.3675, 0.3924], ["As", 0.35, 0.1241, 0.3947], ["As", 0.0884, 0.8891, 0.3926], ["As", 0.3598, 0.6259, 0.3861], ["As", 0.6132, 0.3639, 0.3854], ["As", 0.8923, 0.1044, 0.3969], ["As", 0.6114, 0.8813, 0.3831], ["As", 0.866, 0.626, 0.3835], ["In", 0.9938, 0.241, 0.3486], ["In", 0.2333, 0.9872, 0.3485], ["In", 0.0009, 0.7527, 0.3453], ["In", 0.2401, 0.4906, 0.3452], ["In", 0.4841, 0.2312, 0.3465], ["In", 0.7569, 0.009, 0.3474], ["In", 0.4966, 0.7461, 0.3437], ["In", 0.744, 0.4943, 0.3445], ["As", 0.125, 0.125, 0.3028], ["As", 0.375, 0.375, 0.3028], ["As", 0.125, 0.625, 0.3028], ["As", 0.375, 0.875, 0.3028], ["As", 0.625, 0.125, 0.3028], ["As", 0.875, 0.375, 0.3028], ["As", 0.625, 0.625, 0.3028], ["As", 0.875, 0.875, 0.3028], ["In", 0.0, 0.0, 0.2596], ["In", 0.25, 0.25, 0.2596], ["In", 0.0, 0.5, 0.2596], ["In", 0.25, 0.75, 0.2596], ["In", 0.5, 0.0, 0.2596], ["In", 0.75, 0.25, 0.2596], ["In", 0.5, 0.5, 0.2596], ["In", 0.75, 0.75, 0.2596], ["As", 0.125, 0.375, 0.2163], ["As", 0.375, 0.125, 0.2163], ["As", 0.125, 0.875, 0.2163], ["As", 0.375, 0.625, 0.2163], ["As", 0.625, 0.375, 0.2163], ["As", 0.875, 0.125, 0.2163], ["As", 0.625, 0.875, 0.2163], ["As", 0.875, 0.625, 0.2163], ["In", 0.0, 0.25, 0.1731], ["In", 0.25, 0.0, 0.1731], ["In", 0.0, 0.75, 0.1731], ["In", 0.25, 0.5, 0.1731], ["In", 0.5, 0.25, 0.1731], ["In", 0.75, 0.0, 0.1731], ["In", 0.5, 0.75, 0.1731], ["In", 0.75, 0.5, 0.1731], ["As", 0.125, 0.125, 0.1298], ["As", 0.375, 0.375, 0.1298], ["As", 0.125, 0.625, 0.1298], ["As", 0.375, 0.875, 0.1298], ["As", 0.625, 0.125, 0.1298], ["As", 0.875, 0.375, 0.1298], ["As", 0.625, 0.625, 0.1298], ["As", 0.875, 0.875, 0.1298], ["In", 0.0007, 0.0022, 0.0862], ["In", 0.2452, 0.2559, 0.0852], ["In", 0.0005, 0.4954, 0.0848], ["In", 0.2529, 0.7494, 0.0897], ["In", 0.5029, 0.0018, 0.0834], ["In", 0.752, 0.2486, 0.088], ["In", 0.4992, 0.5012, 0.0897], ["In", 0.7534, 0.7506, 0.0873], ["As", 0.1099, 0.3607, 0.0371], ["As", 0.3869, 0.148, 0.0392], ["As", 0.1382, 0.8778, 0.0469], ["As", 0.392, 0.6396, 0.049], ["As", 0.6245, 0.3778, 0.0481], ["As", 0.8933, 0.1514, 0.0452], ["As", 0.653, 0.8899, 0.0418], ["As", 0.878, 0.6315, 0.0422], ["In", 0.9619, 0.243, 0.9788], ["In", 0.2343, 0.0325, 0.0074], ["In", 0.0135, 0.7597, 0.0035], ["In", 0.2432, 0.5157, 0.021], ["In", 0.5235, 0.2744, 0.9945], ["In", 0.7922, 0.0188, 0.9994], ["In", 0.5266, 0.7573, 0.0047], ["In", 0.7326, 0.511, 0.0061], ["O", 0.3654, 0.6008, 0.9477], ["Si", 0.3095, 0.8826, 0.8395], ["Si", 0.7107, 0.9325, 0.7208], ["O", 0.0011, 0.0381, 0.5643], ["O", 0.7804, 0.4145, 0.6855], ["O", 0.3704, 0.3223, 0.826], ["O", 0.5887, 0.6785, 0.5087], ["Si", 0.7607, 0.2301, 0.5456], ["O", 0.9566, 0.9988, 0.8289], ["Si", 0.8201, 0.4139, 0.4919], ["Si", 0.2706, 0.8604, 0.4946], ["O", 0.7549, 0.5512, 0.9425], ["O", 0.1004, 0.7717, 0.7193], ["O", 0.948, 0.2318, 0.8561], ["O", 0.3261, 0.5243, 0.6243], ["Si", 0.2427, 0.6596, 0.9467], ["Si", 0.2519, 0.5385, 0.6604], ["Si", 0.5392, 0.513, 0.7597], ["O", 0.7647, 0.7939, 0.5037], ["O", 0.2807, 0.9778, 0.8103], ["O", 0.0345, 0.4314, 0.8748], ["O", 0.5232, 0.4456, 0.799], ["O", 0.2643, 0.3367, 0.5807], ["O", 0.7641, 0.0452, 0.7372], ["O", 0.0109, 0.7355, 0.9482], ["O", 0.0887, 0.9472, 0.9314], ["O", 0.1866, 0.0643, 0.6101], ["O", 0.3802, 0.8694, 0.5201], ["Si", 0.8915, 0.5694, 0.7801], ["O", 0.6144, 0.8299, 0.6308], ["O", 0.9773, 0.0569, 0.7165], ["O", 0.7541, 0.93, 0.6762], ["Si", 0.1694, 0.7058, 0.8117], ["Si", 0.2538, 0.3177, 0.8034], ["O", 0.7389, 0.5172, 0.498], ["Si", 0.8853, 0.8306, 0.4888], ["O", 0.4582, 0.195, 0.5724], ["Si", 0.4334, 0.4028, 0.4988], ["Si", 0.9511, 0.3107, 0.5965], ["O", 0.7594, 0.3007, 0.5048], ["O", 0.1199, 0.2209, 0.7233], ["O", 0.5259, 0.1381, 0.7045], ["O", 0.2773, 0.7578, 0.831], ["O", 0.3652, 0.0925, 0.7536], ["Si", 0.6376, 0.1581, 0.8569], ["O", 0.8976, 0.1668, 0.7772], ["O", 0.9685, 0.5266, 0.9417], ["Si", 0.6248, 0.9246, 0.6607], ["O", 0.4676, 0.0657, 0.5146], ["Si", 0.6259, 0.1012, 0.9415], ["O", 0.2928, 0.9958, 0.947], ["O", 0.4653, 0.9228, 0.9081], ["Si", 0.0337, 0.5186, 0.6825], ["O", 0.2698, 0.3828, 0.7634], ["O", 0.6596, 0.7566, 0.9368], ["Si", 0.4966, 0.3196, 0.8107], ["O", 0.021, 0.4145, 0.5797], ["O", 0.5429, 0.0622, 0.8528], ["Si", 0.0473, 0.4526, 0.5362], ["Al", 0.8914, 0.131, 0.8255], ["Al", 0.6918, 0.6984, 0.7585], ["O", 0.8606, 0.2238, 0.7039], ["O", 0.371, 0.099, 0.6518], ["O", 0.777, 0.1026, 0.5396], ["O", 0.7466, 0.6616, 0.8783], ["O", 0.6614, 0.2642, 0.5734], ["O", 0.8099, 0.901, 0.5843], ["O", 0.6649, 0.1637, 0.9793], ["Si", 0.8567, 0.7411, 0.8734], ["O", 0.6864, 0.9761, 0.9417], ["O", 0.9406, 0.9169, 0.9884], ["O", 0.8324, 0.8401, 0.9046], ["O", 0.1226, 0.5299, 0.6488], ["O", 0.8397, 0.3893, 0.9775], ["O", 0.54, 0.9184, 0.4694], ["O", 0.7454, 0.6246, 0.71], ["O", 0.0963, 0.6198, 0.4553], ["O", 0.5076, 0.2429, 0.7729], ["O", 0.1359, 0.5945, 0.8334], ["Si", 0.0265, 0.6315, 0.9218], ["O", 0.1581, 0.6071, 0.916], ["O", 0.9816, 0.7463, 0.5029], ["Si", 0.9786, 0.7782, 0.7388], ["O", 0.959, 0.4996, 0.8107], ["O", 0.255, 0.426, 0.6911], ["O", 0.9017, 0.0874, 0.9528], ["O", 0.8732, 0.8303, 0.4437], ["O", 0.1566, 0.0299, 0.7559], ["O", 0.5628, 0.6408, 0.763], ["O", 0.8745, 0.2769, 0.5623], ["Si", 0.5433, 0.2781, 0.5947], ["Si", 0.9645, 0.322, 0.888], ["O", 0.643, 0.4537, 0.7392], ["Si", 0.4996, 0.1282, 0.6592], ["O", 0.1875, 0.6441, 0.9884], ["O", 0.3749, 0.4604, 0.5336], ["O", 0.6431, 0.8831, 0.8745], ["O", 0.136, 0.1792, 0.5492], ["O", 0.8753, 0.7975, 0.8331], ["Si", 0.087, 0.1158, 0.5864], ["Si", 0.8778, 0.3289, 0.6785], ["O", 0.0891, 0.5777, 0.531], ["O", 0.8008, 0.7125, 0.639], ["O", 0.2033, 0.7436, 0.5002], ["O", 0.7225, 0.8325, 0.7504], ["Si", 0.7063, 0.8666, 0.9142], ["O", 0.775, 0.6235, 0.7894], ["O", 0.0107, 0.3828, 0.6855], ["O", 0.3092, 0.2241, 0.5157], ["O", 0.313, 0.8525, 0.4499], ["O", 0.4759, 0.4098, 0.9603], ["O", 0.2478, 0.9204, 0.8787], ["O", 0.2124, 0.6695, 0.7692], ["Al", 0.3654, 0.4402, 0.5845], ["O", 0.4427, 0.8887, 0.9825], ["O", 0.5632, 0.5969, 0.9849], ["Si", 0.1733, 0.6621, 0.7257], ["O", 0.1421, 0.3716, 0.5191], ["O", 0.4335, 0.4901, 0.7317], ["O", 0.5754, 0.0344, 0.6417], ["O", 0.8526, 0.3993, 0.447], ["O", 0.097, 0.1761, 0.4645], ["Si", 0.5246, 0.9389, 0.867], ["O", 0.1759, 0.0482, 0.6828], ["O", 0.5884, 0.8802, 0.5385], ["Si", 0.4954, 0.9334, 0.5118], ["Si", 0.8568, 0.4575, 0.9382], ["Al", 0.7362, 0.7975, 0.6067], ["O", 0.3822, 0.2786, 0.714], ["O", 0.5006, 0.2876, 0.5066], ["O", 0.0878, 0.0912, 0.9854], ["Si", 0.7562, 0.4902, 0.7212], ["Si", 0.071, 0.4784, 0.8343], ["O", 0.896, 0.775, 0.7036], ["O", 0.9238, 0.5791, 0.6737], ["O", 0.9688, 0.6677, 0.7645], ["Si", 0.6612, 0.7687, 0.5325], ["O", 0.4933, 0.0865, 0.9502], ["Si", 0.6287, 0.5784, 0.4834], ["O", 0.2506, 0.7906, 0.9379], ["O", 0.8654, 0.4797, 0.7467], ["O", 0.209, 0.242, 0.6516], ["Si", 0.2584, 0.0733, 0.7803], ["Si", 0.8388, 0.6808, 0.679], ["O", 0.4987, 0.3997, 0.593], ["Si", 0.8737, 0.1219, 0.7357], ["Al", 0.8613, 0.9935, 0.5541], ["Si", 0.9672, 0.8779, 0.8126], ["O", 0.6366, 0.615, 0.4395], ["O", 0.4425, 0.8757, 0.8399], ["O", 0.5404, 0.239, 0.6385], ["O", 0.5796, 0.2707, 0.842], ["O", 0.7508, 0.127, 0.8388], ["O", 0.5592, 0.5732, 0.9131], ["O", 0.2633, 0.6393, 0.6915], ["O", 0.8769, 0.3308, 0.6331], ["O", 0.2269, 0.1889, 0.8], ["O", 0.9157, 0.951, 0.5069], ["Si", 0.2397, 0.1143, 0.6495], ["O", 0.9517, 0.8787, 0.7665], ["O", 0.8463, 0.3834, 0.901], ["Si", 0.2124, 0.9089, 0.9219], ["O", 0.5816, 0.9222, 0.7056], ["O", 0.9615, 0.665, 0.8831], ["O", 0.0939, 0.5533, 0.7212], ["O", 0.1525, 0.3825, 0.8204], ["Si", 0.1051, 0.0894, 0.7191], ["O", 0.9371, 0.4434, 0.5107], ["O", 0.02, 0.2839, 0.9276], ["Si", 0.3428, 0.3976, 0.7265], ["Si", 0.0059, 0.0072, 0.962], ["Si", 0.4483, 0.1837, 0.7374], ["Si", 0.4868, 0.5387, 0.9513], ["Si", 0.4369, 0.187, 0.5279], ["Si", 0.2168, 0.2845, 0.5433], ["Si", 0.6769, 0.634, 0.9163], ["Al", 0.1492, 0.3099, 0.6877], ["O", 0.0821, 0.806, 0.8167], ["O", 0.6483, 0.1676, 0.9037], ["O", 0.5297, 0.4859, 0.4811], ["O", 0.025, 0.2089, 0.6106], ["O", 0.698, 0.7113, 0.57], ["O", 0.1908, 0.9592, 0.5023], ["Si", 0.0902, 0.6724, 0.4985], ["O", 0.3626, 0.3859, 0.459], ["Si", 0.4274, 0.9698, 0.9481]]}, "definitions": "The barrier for holes is the channel's valence edge less the insulator's, and that for electrons is the insulator's conduction edge less the channel's. By our own rule, the glass's valence edge passes over one filled level for every 20 anions, which in oxides usually puts it 0.2 to 0.7 eV under the highest, and with nitrogen can put it further. Its conduction edge passes over up to as many empty levels that are spread over fewer than ten atoms.", "run_times": ["r²SCAN and HSE06 on the channel's crystal in our DFT code (8 atoms): 52 s on 16 vCPUs (AMD EPYC).", "melt, quench and vibrations of the glass with PET-MAD, 6 runs (118 atoms): 2,426 to 2,746 s each on 4 vCPUs (AMD EPYC).", "r²SCAN relaxation of the glass in our DFT code, 6 runs (118 atoms): 82 to 181 s each on 16 vCPUs (AMD EPYC, Intel Xeon).", "levels of the glass in our DFT code, once with HSE06 and twice with dielectric-dependent PBE0, 6 runs (118 atoms): 219 to 574 s each on 16 vCPUs (AMD EPYC, Intel Xeon).", "melt and quench of the insulator on the channel with PET-MAD, 10 runs (274 atoms): 882 to 1,905 s each on 16 vCPUs (AMD EPYC, Intel Xeon).", "r²SCAN relaxation of the stack in our DFT code, 10 runs (274 atoms): 274 to 834 s each on 16 vCPUs (AMD EPYC, Intel Xeon)."]}